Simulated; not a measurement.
{"formula": "Co2CrGa", "space_group": "P4/mmm", "property": "optical response and colour of a metal", "method": {"name": "r²SCAN", "program": "dft", "known_error": "In our tests on 21 metals, its reflectance near 633 nm missed the measured one by 4 percentage points in the median, but by 19 to 28 in copper, TiN and AuAl₂, and in an earlier test by 38 in VN."}, "notes": ["The spectrum is that of independent particles, without local fields or spin–orbit coupling. The free electrons' damping isn't calculated, but taken as 0.1 eV. The transitions between bands are smeared by 0.1 eV, and their lifetimes, which would smooth peaks and dips, are left out.", "A reflectance is a flat surface's at normal incidence, and the colour is that of its mirror reflection in daylight. They and ε are means over polarisations. The film is free-standing and has that mean ε, and the sunlight is AM1.5G. The sphere is far smaller than the wavelength, and a value for a range is a mean over photon energy. The dip is the lowest clear local minimum from 390 to 750 nm, and its place is only rough.", "These are the figures of the magnetic order that is given, and can change much with that order. The plasma energy and colour can be far off if the moments are false.", "The lowest plasmon is taken as the first energy at which ε₁ rises through zero with an ε₂ under 2, or under 5 if that zero is sharp. The strongest peak of energy loss can lie far higher. Over 8 eV ε₁ often grazes zero, so the plasmon can be many eV wide, and another zero could have counted. Its energy hasn't been tested against measurement.", "The remaining notes are on the crystal's structure and ground state.", "r²SCAN puts the magnetic metals Cr, Fe and Co too low in energy beside many of their compounds, so one that has been made can seem unstable, most of all where that element is among its competing phases.", "r²SCAN can give a metal moments that are too large, or that the real one lacks, and can choose the wrong order."], "caution": "The crystal's structure or ground state is in some doubt; see the notes after the results.", "values": {"unscreened_plasma_energy_of_free_electrons_eV": 3.67, "least_unscreened_plasma_energy_over_polarisations_eV": 3.61, "polarisation_of_plasmon_and_onset": "none, as they are those of the mean ε", "lowest_plasmon_eV": 16.22, "interband_onset_eV": null, "reflectance_percent": {"450 nm": 58, "550 nm": 56, "633 nm": 53, "650 nm": 52}, "permittivity_at_633_nm": {"ε1": 14, "ε2": 25}, "dip_in_reflectance": {"wavelength_nm": 740, "reflectance_percent": 49}, "interband_ε2": {"0.5 eV": 26, "0.75 eV": 30, "1 eV": 29, "1.25 eV": 22, "1.5 eV": 25, "2 eV": 26, "3 eV": 23, "5 eV": 7.5}, "colour_CIELAB": {"L*": 79, "a*": -2, "b*": -2, "C*": 3}, "sunlight_absorbed_by_an_opaque_piece_percent": 45, "daylight_through_a_10_nm_film_percent": 15, "width_of_hyperbolic_range_eV": 0.0, "absorption_of_a_small_sphere_in_water_um2_per_um3": {"400 to 700 nm": 8.7, "700 to 1350 nm": 4.4}, "mean_interband_ε2_from_800_to_2500_nm": 27}, "structure": {"cell": {"a": 2.858, "c": 5.632}, "sites": [["Co", "2g", 0, 0, 0.2424], ["Cr", "1c", 0.5, 0.5, 0], ["Ga", "1d", 0.5, 0.5, 0.5]], "relaxed_in": "r²SCAN", "starting_structure": "a calculated one from the Alexandria database"}, "ground_state": {"method": "r²SCAN", "program": "dft", "energy_above_hull_meV_per_atom": 69, "magnetic_order": "ferromagnetic"}, "notes_on_the_results": {"notes": ["The free electrons' plasma energy is 3.67 eV (3.6 across c and 3.8 along c). The mean ε₁ first rises through zero at 0.64 eV, but with an ε₂ of 32 that is too damped to count as a plasmon. The lowest zero that is sharp, or has little loss, is the plasmon at 16.22 eV.", "Up to 8 eV, the mean ε₂ of the transitions between bands has a local peak of 30 at 2.3 eV. It is already over 1 at 0.3 eV, the lowest energy that is looked at, so no onset is given. A clear window, in which it stays under 1 just above the plasmon, is looked for only where the plasmon lies under 5 eV.", "At 633 nm, depending on the polarisation, it reflects 51% across c and 56% along c, a contrast of 4 points by the unrounded values.", "The absorption of a small sphere of it in water has no strong, clear peak between 0.5 and 5 eV, but rises to 66 μm² per μm³ by 5 eV. The sphere's plasmon needs ε₁ near −3.5 and a small ε₂.", "From 5.23 eV to 5.69 eV, ε₁ is negative for one polarisation and positive for another, and that is the widest of several such stretches. But to count as hyperbolic it has to be larger in size than ε₂ in both, and no such range is 0.05 eV wide. Within that stretch it comes nearest at 5.52 eV, where ε is 0.91 + 8.9i across c and −1.3 + 6.4i along c.", "The remaining notes are on the crystal's structure and ground state.", "The crystal's relaxation moved far from the starting structure.", "Another structure of this formula, a measured one (COD 1524165) in space group Fm-3m, lies 34 meV per atom below the crystal."]}, "run_times": {"this_property": ["r²SCAN single point with independent-particle optics (4 atoms, 4,536 k-points, 2,268-point k-mesh for the optics, 64 bands, k·p interpolation between the k-points, spin-polarised): 3.4 min on 4 vCPUs (Intel Xeon)."]}}